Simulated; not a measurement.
{"what": "the N 1s XPS line, atom by atom", "series": ["the N 1s line in this stack, by the atom's bonds and depth, with typical atoms of the commonest and the most unlike bondings"], "stack": "amorphous SiO₂ between TaN(001) electrodes with 4.0 more O per nm²", "model": "The clean cell has 281 atoms and an area of 126 Å², with sides of 11.2 and 11.2 Å. It repeats the electrode and the oxide with no vacuum, so it's a shorted capacitor with two interfaces, whose outer planes of metal are 19.9 Å apart. The electrode is 5 atomic planes of stoichiometric rock-salt TaN(001). It has r²SCAN's lattice. The oxide has 5 O atoms beyond its formula for each interface. The learned potential PET-MAD melted the oxide and cooled it over 19 ps to its bulk's density, with springs that kept the electrode whole, the silica fully bonded and the layers from mixing. r²SCAN took the lowest of 3 such stacks, tried 28 local disturbances on it (none of the last round lowered it by over 0.06 eV), and relaxed its atoms and period. It is one model, and a real interface has many structures. A barrier comes from a straight line through the oxide's inner potentials, extended towards the metal, though in a glass they can bend. ", "method": "XPS binding energies by ΔSCF in VASP 6.6.1, with plane waves to 420 eV and PAW potentials, in the meta-GGA r²SCAN, the meta-GGA LAK and the GGA PBEsol, each self-consistent. A binding energy is the total energy with one core electron taken from one atom, less the ground state's, with the atoms held. The valence electrons relax about the hole. The hole is spherical and has no spin, and the other core electrons are frozen, so there are no multiplets, spin–orbit splittings, satellites or widths. The structures were relaxed beforehand in our DFT code's r²SCAN. The runs have the one k-point (¼, ¼, 0), 0.2 eV of Gaussian smearing and no spin. The electron goes to the Fermi level, so the cell stays neutral. The hole's periodic images are removed by this study's own model of a Gaussian charge between grounded plates, with the oxide's calculated optical permittivity. The metal's electrons screen the hole, partly on its own atom, whose gain is counted in the bands within about 1 eV of the Fermi level. Holes are made only in the metal and within about 5.5 Å of it, since in so small a cell a further one and its images can pull the oxide's conduction band down to the Fermi level. The PAW files are N, O, Si_GW and Ta_sv_GW. Where mixing didn't settle, a run went on by direct minimisation, and any error from FEXCP is that first try's.", "known_errors": "Against measurements, this study's HSE06 values (r²SCAN's at metals) were off on average by 0.32 eV (28.4%) in 55 shifts of atoms at interfaces or defects (with the right sign in 50 of the 51 of 0.3 eV or more), 0.33 eV (12.1%) in 16 shifts between layers (with the right sign in 16 of the 16 of 0.3 eV or more) and 0.42 eV (42% of a typical shift of 1 eV) in 38 lines counted from another element's or from a metal's Fermi level. Our marks are 25% with nine right signs in ten for each of the first two groups, and 0.5 eV for the third. By those, the first misses. Without GeO₂'s values, whose miss led us to change Ge's PAW file, the first group was 0.29 eV (26.6%) off, and the first misses. 49 more measured values have no calculated one. A measured peak's assignment to a bonding is itself often inferred, and some were measured on another shell, as Ga's and Ge's 3d. As a test of the frozen core, HSE06's shifts between gas molecules were set against all-electron ΔSCF in PySCF: N 1s was, on average over 5 shifts, 0.07 eV (2%) off. The oxide's binding energies include this model's interface dipole, and are probably too high: against 18 measurements, such stacks' barriers for electrons in our DFT code's HSE06 were 0.8 eV off on average (25%) with oxidised interfaces and 1.3 eV (42%) with stoichiometric ones, mostly too low. In r²SCAN, in two stacks on Ru, a 4 × 4 mesh of k-points lowered the metal's line by 0.12 to 0.13 eV, which can be most of a metal atom's shift, and six of the oxide's by up to 0.06 eV (6% of a shift of 1 eV). In four stacks, twice the area moved eight of the oxide's lines by −0.07 to +0.12 eV. It raised most those whose hole draws part of an electron into the oxide, as happens where the barrier is low. ", "conventions": "A shift is positive where the binding energy is higher, and counts from a layer's mean line in the clean stack: N 1s from that of the electrode. A mean line is that of the layer's regular inner atoms, with their mean initial state and the mean screening of up to three of them. In the oxide they are those 3 to 5.5 Å from the metal, which screens them more than it would a thick film, and so unevenly that this zero is uncertain by a few tenths of an eV. A shift's initial-state part is that of the core's Kohn–Sham level in the ground state, and its final-state part is the rest, which comes from how the hole is screened. Each binding energy is calculated as a difference from the same line in a gas, and put on an absolute scale by the measured N 1s at 405.56 eV in NH₃ (as given in Huang, J. Chem. Theory Comput., 20, 7990, 2024). A shift uses no measured value. Bader charges are our DFT code's, in r²SCAN, without the hole. Atoms keep their numbers in the clean stack. A depth counts from the plane that divides two layers, which an interface's own atoms can lie on either side of.", "mean_lines": [{"line": "N 1s", "layer": "electrode", "inner_atoms": 13, "of_which_a_hole_counts_in_the_mean": 1, "shift_eV": "the zero", "N 1s binding energy from the Fermi level, eV": {"r²SCAN": 398.04, "LAK": 397.99, "PBEsol": 398.32}, "standard_deviation_of_their_initial_state_shifts_in_PBEsol_eV": 0.08}], "atoms_with_a_hole": [{"atom": "N70", "place": "4.4 Å into the electrode from the electrode's outer plane at interface 1", "bonds_angstrom": {"Ta102": 2.199, "Ta77": 2.214, "Ta50": 2.22, "Ta73": 2.23, "Ta74": 2.231, "Ta64": 2.249}, "bader_charge": -1.84, "N 1s shift, eV": {"r²SCAN": 0.02, "LAK": 0.02, "PBEsol": 0.01}, "parts_of_PBEsol's_shift_eV": {"initial_state": 0.01, "final_state": 0.0}, "N 1s binding energy from the Fermi level, eV": {"r²SCAN": 398.06, "LAK": 398.01, "PBEsol": 398.33}}, {"atom": "N105", "place": "in the electrode's outer plane at interface 1", "bonds_angstrom": {"Ta109": 2.143, "Ta81": 2.202, "Ta110": 2.23, "Ta130": 2.267, "Ta123": 2.301}, "bader_charge": -1.75, "N 1s shift, eV": {"r²SCAN": -0.63, "LAK": -0.62, "PBEsol": -0.65}, "parts_of_PBEsol's_shift_eV": {"initial_state": -0.59, "final_state": -0.06}, "N 1s binding energy from the Fermi level, eV": {"r²SCAN": 397.41, "LAK": 397.37, "PBEsol": 397.67}}, {"atom": "N38", "place": "1.6 Å into the electrode from the electrode's outer plane at interface 2", "bonds_angstrom": {"Ta20": 1.983, "Ta43": 2.122, "Ta42": 2.139, "Ta49": 2.144, "Ta48": 2.197, "Ta72": 2.792}, "bader_charge": -1.7, "N 1s shift, eV": {"r²SCAN": -0.49, "LAK": -0.51, "PBEsol": -0.47}, "parts_of_PBEsol's_shift_eV": {"initial_state": -0.62, "final_state": 0.15}, "N 1s binding energy from the Fermi level, eV": {"r²SCAN": 397.55, "LAK": 397.49, "PBEsol": 397.85}}], "agreement_of_the_functionals_on_those_shifts": {"margin": 0.1, "all methods": {"on_each_atom's_sign": {"agree": 2, "disagree": 0, "too_close_to_tell": 1}, "on_each_pair's_order": {"agree": 3, "disagree": 0}}, "LAK against r²SCAN": {"on_each_atom's_sign": {"agree": 2, "disagree": 0, "too_close_to_tell": 1}, "on_each_pair's_order": {"agree": 3, "disagree": 0}, "mean_difference": -0.00333, "mean_absolute_difference_as_percent_of_the_mean_size": 2.6, "mean_absolute_difference_in_changes_between_atoms_as_percent_of_their_mean_size": 4.6}, "PBEsol against r²SCAN": {"on_each_atom's_sign": {"agree": 2, "disagree": 0, "too_close_to_tell": 1}, "on_each_pair's_order": {"agree": 3, "disagree": 0}, "mean_difference": -0.00333, "mean_absolute_difference_as_percent_of_the_mean_size": 4.4, "mean_absolute_difference_in_changes_between_atoms_as_percent_of_their_mean_size": 6.2}}, "PBEsol's initial-state shifts of all the N atoms, with no hole": [{"layer": "electrode", "bonded_to": "five Ta", "atoms": 26, "mean_eV": -0.52, "range_eV": [-0.89, -0.08]}, {"layer": "electrode", "bonded_to": "six Ta", "atoms": 39, "mean_eV": 0.06, "range_eV": [-0.62, 0.51]}], "median minutes for one hole on 32 CPUs, with each functional starting from the last one's orbitals": {"PBEsol": 11.8, "r²SCAN": 8.2, "LAK": 8.8}, "run_times": ["single points of the ground state in VASP, in PBEsol, then r²SCAN, then LAK (281 atoms): 2,411 s on 32 vCPUs (AMD EPYC).", "single points with a core hole in VASP, in PBEsol, then r²SCAN, then LAK, 3 runs (281 atoms): 1,411 to 1,963 s each on 32 vCPUs (AMD EPYC)."]}